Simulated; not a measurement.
{"formula": "Ti4InAlN2", "space_group": "P-6m2", "property": "optical response and colour of a metal", "method": {"name": "r²SCAN", "program": "dft", "known_error": "In our tests on 21 metals, its reflectance near 633 nm missed the measured one by 4 percentage points in the median, but by 19 to 28 in copper, TiN and AuAl₂, and in an earlier test by 38 in VN."}, "notes": ["The spectrum is that of independent particles, without local fields or spin–orbit coupling. The free electrons' damping isn't calculated, but taken as 0.1 eV. The transitions between bands are smeared by 0.1 eV, and their lifetimes, which would smooth peaks and dips, are left out.", "A reflectance is a flat surface's at normal incidence, and the colour is that of its mirror reflection in daylight. They and ε are means over polarisations. The film is free-standing and has that mean ε, and the sunlight is AM1.5G. The sphere is far smaller than the wavelength, and a value for a range is a mean over photon energy. The dip is the lowest clear local minimum from 390 to 750 nm, and its place is only rough.", "The lowest plasmon is taken as the first energy at which ε₁ rises through zero with an ε₂ under 2, or under 5 if that zero is sharp. The strongest peak of energy loss can lie far higher. Over 8 eV ε₁ often grazes zero, so the plasmon can be many eV wide, and another zero could have counted. Its energy hasn't been tested against measurement."], "values": {"unscreened_plasma_energy_of_free_electrons_eV": 3.46, "least_unscreened_plasma_energy_over_polarisations_eV": 2.79, "polarisation_of_plasmon_and_onset": "across c", "lowest_plasmon_eV": 14.78, "interband_onset_eV": null, "reflectance_percent": {"450 nm": 52, "550 nm": 53, "633 nm": 50, "650 nm": 50}, "permittivity_at_633_nm": {"ε1": 6.4, "ε2": 20}, "dip_in_reflectance": {"wavelength_nm": 740, "reflectance_percent": 49}, "interband_ε2": {"0.5 eV": 34, "0.75 eV": 30, "1 eV": 32, "1.25 eV": 26, "1.5 eV": 20, "2 eV": 20, "3 eV": 13, "5 eV": 13}, "colour_CIELAB": {"L*": 77, "a*": -3, "b*": 1, "C*": 3}, "sunlight_absorbed_by_an_opaque_piece_percent": 47, "daylight_through_a_10_nm_film_percent": 21, "width_of_hyperbolic_range_eV": 0.0, "absorption_of_a_small_sphere_in_water_um2_per_um3": {"400 to 700 nm": 14, "700 to 1350 nm": 5.5}, "mean_interband_ε2_from_800_to_2500_nm": 28}, "structure": {"cell": {"a": 3.025, "c": 13.819}, "sites": [["Ti", "2g", 0, 0, 0.3391], ["Ti", "2h", "1/3", "2/3", 0.1739], ["In", "1a", 0, 0, 0], ["Al", "1d", "1/3", "2/3", 0.5], ["N", "2i", "2/3", "1/3", 0.2554]], "relaxed_in": "r²SCAN", "starting_structure": "a calculated one from the Open Quantum Materials Database"}, "ground_state": {"method": "r²SCAN", "program": "dft", "energy_above_hull_meV_per_atom": 6, "magnetic_order": "none"}, "notes_on_the_results": {"notes": ["The free electrons' plasma energy is 3.46 eV (3.7 across c and 2.8 along c). The plasmon is given for light polarised across c, where the crystal conducts best. That polarisation's ε₁ first rises through zero at 0.74 eV, but with an ε₂ of 35 that is too damped to count as a plasmon. The lowest zero that is sharp, or has little loss, is the plasmon at 14.78 eV.", "Up to 8 eV, the mean ε₂ of the transitions between bands has a local peak of 14 at 4.9 eV. For light polarised across c, the ε₂ of the transitions between bands is already over 1 at 0.3 eV, the lowest energy that is looked at, so no onset is given. A clear window, in which it stays under 1 just above the plasmon, is looked for only where the plasmon lies under 5 eV.", "At 633 nm, depending on the polarisation, it reflects 51% across c and 46% along c, a contrast of 5 points.", "The absorption of a small sphere of it in water has no strong, clear peak between 0.5 and 5 eV, but rises to 40 μm² per μm³ by 5 eV. The sphere's plasmon needs ε₁ near −3.5 and a small ε₂.", "From 2.38 eV to 3.43 eV, ε₁ is negative for one polarisation and positive for another, and that is the widest of several such stretches. But to count as hyperbolic it has to be larger in size than ε₂ in both, and no such range is 0.05 eV wide. Within that stretch it comes nearest at 2.84 eV, where ε is −3.0 + 14i across c and 1.7 + 14i along c."]}, "run_times": {"this_property": ["r²SCAN single point with independent-particle optics (8 atoms, 784 k-points, 94 bands, k·p interpolation between the k-points): 78 s on 4 vCPUs (AMD EPYC)."]}}